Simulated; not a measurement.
{"formula": "C2H12Cl6N6Sn", "space_group": "C2/c", "property": "spin–orbit splittings at the band edges", "method": {"name": "r²SCAN with spin–orbit coupling", "program": "dft", "known_error": "In our tests on 11 semiconductors with no atom heavier than tellurium, r²SCAN's split-off energies were typically 5% under the measured ones (in Carrier and Wei, arXiv:cond-mat/0403409), while its gaps are usually too narrow, and its spin splittings have had only one test against measurement (Sakano et al., arXiv:1205.3005)."}, "notes": ["The bands, and so the gap, were made self-consistent with spin–orbit coupling, with no atom moved.", "The crystal has an inversion, which with time reversal keeps every level twofold, so no band's spins are split.", "Coordinates of k are in the reciprocal axes of the conventional cell.", "The remaining notes are on the crystal's structure and ground state.", "In a crystal of molecules, the gap in r²SCAN+rVV10 was typically 35 to 45% narrower than by G₀W₀ in our tests."], "structure": {"cell": {"a": 15.005, "b": 8.653, "c": 13.167, "beta": 122.63}, "sites": [["Sn", "4e", 0, 0.1494, 0.25], ["C", "8f", 0.1168, 0.3505, 0.6435], ["N", "8f", 0.0291, 0.3499, 0.6454], ["N", "8f", 0.1613, 0.2175, 0.6434], ["N", "8f", 0.1613, 0.4837, 0.6446], ["H", "8f", 0.0088, 0.2499, 0.862], ["H", "8f", -0.0071, 0.4497, 0.643], ["H", "8f", 0.1208, 0.1174, 0.6267], ["H", "8f", 0.1314, 0.4141, 0.15], ["H", "8f", 0.2202, 0.2172, 0.6275], ["H", "8f", 0.2283, 0.4861, 0.6439], ["Cl", "8f", 0.0778, 0.1496, 0.1275], ["Cl", "8f", 0.1267, 0.0488, 0.8811], ["Cl", "8f", 0.1255, 0.3528, 0.3755]], "relaxed_in": "r²SCAN+rVV10", "starting_structure": "a measured one from the Crystallography Open Database"}, "values": {"r²SCAN_gap_without_the_coupling_eV": 3.19, "r²SCAN_gap_with_the_coupling_eV": 3.19, "valence_top_at": "zone-boundary point k = (0.5, 0.5, −0.5)", "conduction_bottom_at": "Γ", "valence_spin_splitting_meV": 0, "valence_spin_splitting_coefficient_α_eV_Å": 0, "conduction_spin_splitting_meV": 0, "conduction_spin_splitting_coefficient_α_eV_Å": 0}, "ground_state": {"method": "r²SCAN+rVV10", "program": "dft", "energy_above_hull_meV_per_atom": 23, "magnetic_order": "none"}, "notes_on_the_results": {"notes": ["Without the coupling, neither edge is a threefold level that lies clear of the other bands, so no split-off energy is given.", "The remaining notes are on the crystal's structure and ground state.", "Its volume ends 6% smaller than in the measured structure from which it began. The calculation leaves out thermal and zero-point expansion."]}, "run_times": {"this_property": ["r²SCAN single point, 2 runs (54 atoms): 9 s (12 k-points) and 10 s (60 k-points) on 16 vCPUs.", "r²SCAN single point with band energies, 2 runs (54 atoms, 12 k-points): 11 s (bands at 27 k-points) and 15 s (bands at 59 k-points) on 16 vCPUs.", "r²SCAN+SOC single point with band energies (54 atoms, 12 k-points, with a search for the band edges over many further k-points): 34 s on 16 vCPUs (Intel Xeon).", "Together these used 21 vCPU-minutes."]}}